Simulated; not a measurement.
{"formula": "MgRhPdSn", "space_group": "F-43m", "property": "plasma frequency and Fermi velocity", "method": {"name": "r²SCAN", "program": "The DFT code and BoltzTraP2 26.3.1", "known_error": "In our tests on 28 metals, its plasma frequencies missed the measured ones by 13% in the median and were mostly too high, most of all in the magnets Fe and FeSn, at 1.7 and 2.6 times the measured."}, "notes": ["BoltzTraP2 interpolated the bands from 120 irreducible k-points. The sums over the Fermi surface are at 300 K, without spin–orbit coupling. The plasma frequency is Drude's, unscreened. All electrons are taken to have one mean free path λ, which isn't calculated. Correlations that make electrons heavier are left out."], "structure": {"cell": {"a": 6.364}, "sites": [["Mg", "4a", 0, 0, 0], ["Rh", "4c", 0.25, 0.25, 0.25], ["Pd", "4d", 0.75, 0.75, 0.75], ["Sn", "4b", 0.5, 0.5, 0.5]], "relaxed_in": "r²SCAN", "starting_structure": "a calculated one from the Alexandria database"}, "values": {"plasma_frequency_eV": 6.35, "rms_fermi_velocity_1e5_m_per_s": 6.8, "resistivity_times_mean_free_path_1e-16_ohm_m2": 8.83}, "ground_state": {"method": "r²SCAN", "program": "dft", "energy_above_hull_meV_per_atom": 45, "magnetic_order": "none"}, "notes_on_the_results": {"notes": ["On their own k-mesh, these sums have 0.54 states per eV and atom at the Fermi level."]}, "run_times": {"this_property": ["r²SCAN single point with band energies, 3 runs (4 atoms, 9×9×9 k-mesh): from 7 s (bands at 47 k-points) to 17 s (bands at 320 k-points) on 4 vCPUs, summing to 33 s.", "BoltzTraP2, band interpolation and Boltzmann transport, 2 runs (4 atoms, 3 bands): 10 s (47 irreducible k-points) and 10 s (120 irreducible k-points) on 4 vCPUs (Intel Xeon).", "Together these used 3.5 vCPU-minutes."]}}